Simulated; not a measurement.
{"formula": "Rb2InSbI6", "space_group": "R3", "property": "electric field gradients and quadrupole couplings", "method": {"name": "r²SCAN+rVV10", "program": "dft", "known_error": "In our tests on 74 crystals, 83 quadrupole couplings of various elements lay typically 10% from the measured ones, and within 25% four times in five, though small ones can be far off."}, "notes": ["The gradients are for atoms at rest. Vzz is the tensor's principal value of largest size. A coupling is the size of eQVzz/h, for the isotope's tabulated quadrupole moment Q (Stone, IAEA, INDC(NDS)-0833, 2021). A site's number counts its element's sites in the structure's order.", "Spin–orbit coupling is left out, which can move the gradients at and beside In, Sb and I. In our tests it moved some heavy elements' by next to nothing, and Bi's in Bi₂Se₃ by over half.", "The remaining notes are on the crystal's structure and ground state.", "With spin–orbit coupling a gap in r²SCAN+rVV10 is usually too narrow, so it needn't be nearer the real one than the gap without."], "caution": "The crystal's structure or ground state is in some doubt; see the notes after the results.", "structure": {"cell": {"a": 8.698, "c": 20.669}, "sites": [["Rb", "3a", 0, 0, 0], ["Rb", "3a", 0, 0, 0.4951], ["In", "3a", 0, 0, 0.2298], ["Sb", "3a", 0, 0, 0.7282], ["I", "9b", 0.0112, 0.4301, 0.4764], ["I", "9b", 0.0979, 0.7467, 0.3104]], "relaxed_in": "r²SCAN+rVV10", "starting_structure": "a calculated one from the Alexandria database"}, "values": {"sites": {"Rb1": {"Vzz_1e21_V_per_m2": 1.7, "asymmetry": 0.0, "isotope": "87Rb", "quadrupole_coupling_size_MHz": 5.5, "highest_NQR_line_MHz": 2.75}, "Rb2": {"Vzz_1e21_V_per_m2": 1.52, "asymmetry": 0.0, "isotope": "87Rb", "quadrupole_coupling_size_MHz": 4.92, "highest_NQR_line_MHz": 2.46}, "In": {"Vzz_1e21_V_per_m2": 1.12, "asymmetry": 0.0, "isotope": "115In", "quadrupole_coupling_size_MHz": 20.9, "highest_NQR_line_MHz": 3.48}, "Sb": {"Vzz_1e21_V_per_m2": -0.172, "asymmetry": 0.0, "isotope": "121Sb", "quadrupole_coupling_size_MHz": 2.26, "highest_NQR_line_MHz": 0.679}, "I1": {"Vzz_1e21_V_per_m2": 43.5, "asymmetry": 0.03, "Vzz_axis": "towards a neighbouring Sb", "isotope": "127I", "quadrupole_coupling_size_MHz": 723, "highest_NQR_line_MHz": 217}, "I2": {"Vzz_1e21_V_per_m2": 43.7, "asymmetry": 0.01, "Vzz_axis": "towards a neighbouring Sb", "isotope": "127I", "quadrupole_coupling_size_MHz": 727, "highest_NQR_line_MHz": 218}}}, "ground_state": {"method": "r²SCAN+rVV10", "program": "dft", "energy_above_hull_meV_per_atom": 83, "magnetic_order": "none"}, "notes_on_the_results": {"notes": ["By Löwdin's projections, I1's p orbital along the axis of Vzz holds 1.55 electrons, and the two across it 1.92 each on average; I2's p orbital along the axis of Vzz holds 1.55 electrons, and the two across it 1.92 each on average. These counts move charge from anions to cations, so they compare only between sites with like neighbours, and to about 0.03 electron. In our tests such counts followed large changes of a gradient, but not always those of about 10%.", "The remaining notes are on the crystal's structure and ground state.", "In r²SCAN+rVV10, a gap as narrow as this crystal's is often half the real one, or less."]}, "run_times": {"this_property": ["r²SCAN+rVV10 single point with electric field gradients (10 atoms, 98 k-points): 40 s on 4 vCPUs (Intel Xeon).", "r²SCAN+rVV10 single point (10 atoms, 98 k-points): 61 s on 4 vCPUs (Intel Xeon).", "Together these used 6.7 vCPU-minutes."]}}